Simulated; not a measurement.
{"material": "amorphous SiO₂/largely crystalline HfO₂ with an oxide layer of Mg", "family": "dipole layers between amorphous silica and largely crystalline hafnia", "design": {"dopant": "Mg", "codopant": null, "share": 50}, "added_cations_1e14_per_cm2": {"Mg": 7.26}, "method": "Learned potentials made this structure. NEP89 quenched the two films, and PET-MAD relaxed them, and then, with every mass set to 25 u, melted the middle of the stack at 5000 K, held it at 3200 K for 4.5 ps, cooled it to 1400 K in 9 ps and then to 100 K, and relaxed it. r²SCAN at 500 eV (PAW, Γ point, dipole correction) then relaxed it for up to 12 steps, towards 0.12 eV/Å. Atoms tagged 0 stayed where the potentials put them, and those tagged 2 moved as one body. A threshold shift is the vacuum step of a blank, which is the same stack with a layer of HfO₂, less this stack's.", "check_against_measurements": "This method missed its check: for six elements, differences between mean shifts were 0.32 V off, where 0.25 was allowed and predicting no change gives 0.44. That supports a large change's direction, and not its size. The other quantities are unchecked.", "limits": "There is no silicon channel, gate metal or fixed charge, and the layer was put at the interface by hand. The potentials have no explicit long-range electrostatics. PET-MAD's energies favour large dipoles more than r²SCAN's do, so it probably exaggerates differences between layers. The slab's free faces can set its gap.", "note": "This is one small glass. Its step scatters by about 0.8 V from glass to glass, so only the mean of many is a prediction. A state's shares are as the DFT code divides it among the atoms, and another division would give other shares.", "caution": "Some of these results are doubtful; see the notes after them.", "zero_of_the_shifts": "The blank only adds HfO₂ to HfO₂, which should shift nothing, yet its vacuum step lies 0.26 ± 0.05 V from that of the stack with no layer, for an unknown cause. So the zero of these shifts is unsure by about that much, and those from the blank were mostly more negative than the measured ones.", "threshold_shift_of_all_cells_V": {"mean": -0.404, "standard_error": 0.085, "cells": 128, "mean_from_the_stack_with_no_layer": -0.139}, "r2SCAN": {"vacuum_step_hafnia_less_silica_eV": -1.514, "slab_gap_eV": 3.558, "highest_filled_state_shares": {"O": 0.93, "Si": 0.06, "Hf": 0.0, "Mg": 0.01}, "lowest_empty_state_shares": {"O": 0.48, "Si": 0.0, "Hf": 0.51, "Mg": 0.01}, "threshold_shift_V": -0.276, "largest_force_left_eV_per_angstrom": 0.111, "dopants": {"Mg": {"effective_coordination_number": 4.71, "oxygen_bond_angstrom": 2.071, "share_of_its_oxygens_on_Si": 0.55, "share_of_its_oxygens_on_Hf": 0.66}}, "Si_O_Si_bridges": 40, "oxygens_on_one_Si": 16, "O_O_bonds": 0}, "structure_from_the_learned_potentials": {"cell_angstrom": [10.5, 10.5, 28.0], "elements": "O O Si O Si O Si O O O O Si O Si O O Si O O O O O O Si O O O O Si O O O Si Si Si O O Si O O Si O Si O O Si Si O O Si O Si Si O Si Si O O O O O O O O O O O Si O O Si Si Hf O O Hf O Hf Hf O O O O O O Hf O Hf O O O O O Hf Hf O Hf Hf O O Hf Hf O O Hf Hf Hf O O Hf O Hf O O O O O O Hf Hf O O O Hf O Hf O O O O O O O O O O O O Hf O O O Hf Hf O Mg O Mg O Mg O O O Mg O Mg Mg O Mg Mg", "tags": "1110001100010010101011111100111101111010010011000101000010111001101101012222221122122222112122221221112112112121112222121212112111211111211211211111111111111111", "positions_angstrom": [[6.914, 5.034, 10.595], [2.831, 5.504, 10.108], [1.128, 7.914, 11.493], [10.055, 2.446, 9.124], [4.059, 4.326, 6.174], [10.076, 6.903, 7.965], [10.454, 1.645, 13.562], [1.439, 0.528, 9.93], [9.13, 8.247, 6.087], [6.52, 6.773, 7.929], [8.006, 0.011, 6.019], [5.911, 8.959, 11.493], [5.602, 4.932, 6.108], [1.937, 6.441, 5.866], [1.291, 7.654, 9.897], [5.473, 0.71, 6.756], [2.054, 5.139, 11.501], [7.048, 4.171, 8.161], [8.475, 6.172, 12.248], [9.766, 10.467, 7.872], [8.994, 0.429, 10.379], [4.801, 3.939, 9.688], [5.63, 8.176, 10.117], [5.36, 1.475, 11.127], [6.492, 2.413, 10.428], [9.994, 8.186, 11.604], [3.003, 5.303, 5.328], [2.064, 6.485, 7.491], [2.635, 1.416, 9.535], [6.898, 4.095, 13.084], [0.668, 4.444, 10.966], [8.288, 5.087, 15.453], [3.913, 1.186, 6.6], [8.547, 7.559, 11.36], [6.38, 3.858, 9.623], [4.86, 8.748, 12.644], [9.714, 2.84, 14.407], [9.46, 9.825, 6.382], [4.355, 0.137, 14.744], [7.665, 1.368, 8.213], [1.809, 9.397, 6.123], [8.138, 7.54, 9.8], [6.841, 5.403, 7.105], [6.835, 9.361, 8.132], [5.027, 1.851, 12.694], [10.301, 3.087, 10.745], [6.793, 7.977, 8.987], [0.389, 10.054, 5.598], [3.007, 0.001, 5.891], [5.471, 1.205, 14.206], [3.948, 2.685, 5.882], [3.32, 4.266, 9.207], [1.074, 7.456, 8.326], [0.328, 6.162, 5.561], [9.141, 1.09, 8.888], [9.542, 6.713, 6.439], [3.978, 1.154, 10.448], [3.537, 4.511, 7.654], [6.18, 0.063, 11.246], [5.663, 2.654, 14.896], [1.606, 6.542, 12.22], [3.166, 1.264, 8.046], [1.465, 8.93, 7.686], [8.857, 3.563, 11.362], [3.063, 4.325, 12.477], [2.218, 7.992, 5.361], [9.0, 0.373, 16.439], [7.805, 4.68, 11.899], [8.254, 5.712, 6.326], [2.359, 3.034, 9.611], [6.946, 0.243, 7.262], [8.713, 1.674, 17.385], [9.818, 8.813, 22.235], [2.815, 2.315, 20.666], [8.064, 4.719, 22.662], [8.067, 0.905, 21.146], [9.813, 2.318, 20.663], [4.566, 0.905, 21.15], [4.959, 7.891, 14.461], [3.637, 4.29, 15.402], [2.815, 7.563, 20.65], [1.066, 9.957, 22.667], [5.561, 8.522, 16.411], [8.07, 9.962, 22.667], [9.817, 5.036, 20.847], [6.317, 8.814, 22.239], [6.315, 10.29, 20.857], [1.068, 6.151, 21.13], [8.352, 7.968, 16.842], [1.035, 6.053, 19.106], [4.563, 9.961, 22.672], [7.826, 6.432, 18.912], [9.822, 7.564, 20.647], [2.817, 3.569, 22.248], [6.316, 3.572, 22.243], [8.064, 2.276, 22.619], [3.968, 4.915, 17.212], [9.815, 3.57, 22.245], [9.818, 10.29, 20.851], [4.751, 3.352, 18.185], [4.639, 4.188, 13.74], [8.778, 7.033, 15.098], [4.568, 2.274, 22.623], [4.369, 6.276, 18.998], [4.334, 10.208, 17.161], [1.067, 0.904, 21.145], [0.288, 3.48, 18.93], [2.765, 6.564, 16.93], [1.066, 7.515, 22.605], [9.831, 6.776, 18.246], [1.067, 4.713, 22.663], [1.405, 7.776, 15.851], [7.19, 8.148, 14.505], [4.557, 0.854, 18.984], [6.316, 5.037, 20.842], [8.069, 7.521, 22.601], [6.312, 2.316, 20.663], [2.818, 5.034, 20.849], [2.645, 7.743, 18.551], [8.067, 6.154, 21.128], [1.243, 1.019, 14.394], [4.568, 4.718, 22.663], [5.855, 5.772, 17.037], [2.816, 8.812, 22.237], [0.661, 8.218, 17.857], [7.405, 9.737, 15.858], [1.062, 2.27, 22.62], [2.947, 8.178, 14.56], [2.573, 9.177, 16.934], [6.253, 0.425, 16.954], [6.318, 7.567, 20.649], [7.66, 2.821, 16.86], [5.119, 6.067, 13.946], [9.461, 4.655, 18.028], [0.014, 6.195, 16.281], [1.135, 1.547, 19.067], [4.57, 7.52, 22.601], [10.343, 8.196, 14.684], [5.984, 7.338, 18.302], [2.816, 10.288, 20.854], [2.918, 1.212, 16.899], [2.054, 3.893, 18.033], [4.567, 6.153, 21.128], [3.074, 2.208, 18.575], [1.689, 9.275, 12.112], [2.592, 10.012, 13.714], [8.166, 1.331, 18.871], [7.64, 3.273, 14.763], [9.583, 0.372, 13.119], [7.544, 4.785, 17.35], [0.407, 2.103, 11.961], [10.226, 2.425, 17.185], [6.916, 0.43, 14.121], [10.01, 4.194, 15.992], [7.472, 8.65, 11.965], [8.015, 0.171, 12.117], [1.028, 0.988, 16.395], [4.458, 8.752, 18.643], [0.259, 0.058, 11.327], [6.226, 1.958, 18.493]]}, "structure_after_r2SCAN": {"cell_angstrom": [10.5, 10.5, 28.0], "elements": "O O Si O Si O Si O O O O Si O Si O O Si O O O O O O Si O O O O Si O O O Si Si Si O O Si O O Si O Si O O Si Si O O Si O Si Si O Si Si O O O O O O O O O O O Si O O Si Si Hf O O Hf O Hf Hf O O O O O O Hf O Hf O O O O O Hf Hf O Hf Hf O O Hf Hf O O Hf Hf Hf O O Hf O Hf O O O O O O Hf Hf O O O Hf O Hf O O O O O O O O O O O O Hf O O O Hf Hf O Mg O Mg O Mg O O O Mg O Mg Mg O Mg Mg", "tags": "1110001100010010101011111100111101111010010011000101000010111001101101012222221122122222112122221221112112112121112222121212112111211111211211211111111111111111", "positions_angstrom": [[6.893, 5.075, 10.567], [2.82, 5.519, 10.087], [1.124, 7.917, 11.474], [10.055, 2.446, 9.124], [4.059, 4.326, 6.174], [10.076, 6.903, 7.965], [10.442, 1.626, 13.525], [1.417, 0.536, 9.917], [9.13, 8.247, 6.087], [6.52, 6.773, 7.929], [8.006, 0.011, 6.019], [5.902, 8.999, 11.434], [5.602, 4.932, 6.108], [1.937, 6.441, 5.866], [1.304, 7.648, 9.888], [5.473, 0.71, 6.756], [2.018, 5.141, 11.46], [7.048, 4.171, 8.161], [8.442, 6.213, 12.255], [9.766, 10.467, 7.872], [8.984, 0.433, 10.368], [4.783, 3.945, 9.709], [5.614, 8.168, 10.092], [5.344, 1.506, 11.064], [6.498, 2.433, 10.388], [9.991, 8.202, 11.547], [3.003, 5.303, 5.328], [2.064, 6.485, 7.491], [2.608, 1.429, 9.52], [6.868, 4.09, 13.013], [0.63, 4.471, 10.918], [8.257, 5.09, 15.296], [3.913, 1.186, 6.6], [8.54, 7.593, 11.33], [6.362, 3.884, 9.61], [4.84, 8.796, 12.573], [9.668, 2.834, 14.311], [9.46, 9.825, 6.382], [4.348, 0.178, 14.63], [7.665, 1.368, 8.213], [1.809, 9.397, 6.123], [8.142, 7.525, 9.776], [6.841, 5.403, 7.105], [6.835, 9.361, 8.132], [5.007, 1.912, 12.62], [10.285, 3.096, 10.724], [6.793, 7.977, 8.987], [0.389, 10.054, 5.598], [3.007, 0.001, 5.891], [5.457, 1.248, 14.112], [3.948, 2.685, 5.882], [3.308, 4.273, 9.201], [1.074, 7.456, 8.326], [0.328, 6.162, 5.561], [9.141, 1.09, 8.888], [9.542, 6.713, 6.439], [3.954, 1.174, 10.422], [3.537, 4.511, 7.654], [6.159, 0.094, 11.171], [5.623, 2.68, 14.836], [1.577, 6.537, 12.203], [3.166, 1.264, 8.046], [1.465, 8.93, 7.686], [8.841, 3.598, 11.327], [2.997, 4.28, 12.416], [2.218, 7.992, 5.361], [8.932, 0.334, 16.272], [7.785, 4.706, 11.86], [8.254, 5.712, 6.326], [2.336, 3.046, 9.586], [6.946, 0.243, 7.262], [8.66, 1.646, 17.188], [9.787, 8.886, 22.008], [2.783, 2.389, 20.439], [8.032, 4.793, 22.434], [8.036, 0.979, 20.919], [9.782, 2.391, 20.436], [4.534, 0.979, 20.922], [4.928, 7.842, 14.324], [3.594, 4.39, 15.269], [2.784, 7.637, 20.422], [1.035, 10.031, 22.44], [5.526, 8.555, 16.24], [8.038, 10.035, 22.44], [9.786, 5.11, 20.62], [6.286, 8.888, 22.012], [6.284, 10.364, 20.63], [1.037, 6.224, 20.902], [8.336, 7.977, 16.602], [1.044, 6.339, 18.881], [4.532, 10.034, 22.445], [7.787, 6.47, 18.677], [9.79, 7.637, 20.42], [2.786, 3.642, 22.02], [6.285, 3.646, 22.015], [8.033, 2.349, 22.391], [3.911, 5.039, 17.072], [9.784, 3.643, 22.018], [9.787, 10.364, 20.624], [4.723, 3.469, 18.012], [4.601, 4.176, 13.626], [8.725, 7.008, 14.843], [4.536, 2.347, 22.396], [4.335, 6.355, 18.794], [4.294, 10.294, 16.949], [1.035, 0.978, 20.918], [0.189, 3.38, 18.694], [2.731, 6.712, 16.74], [1.035, 7.588, 22.378], [9.782, 6.836, 17.981], [1.036, 4.787, 22.436], [1.326, 7.84, 15.595], [7.12, 8.128, 14.326], [4.533, 0.941, 18.774], [6.285, 5.11, 20.614], [8.038, 7.595, 22.373], [6.28, 2.39, 20.435], [2.787, 5.107, 20.622], [2.493, 7.892, 18.328], [8.036, 6.228, 20.9], [1.227, 0.999, 14.348], [4.537, 4.791, 22.436], [5.795, 5.856, 16.808], [2.785, 8.886, 22.01], [0.529, 8.345, 17.515], [7.365, 9.709, 15.678], [1.031, 2.344, 22.392], [2.937, 8.217, 14.409], [2.412, 9.395, 16.677], [6.235, 0.439, 16.776], [6.287, 7.64, 20.421], [7.62, 2.835, 16.725], [5.086, 6.057, 13.696], [9.468, 4.686, 17.822], [-0.006, 6.222, 16.046], [1.141, 1.484, 18.808], [4.539, 7.594, 22.373], [10.28, 8.151, 14.389], [5.913, 7.416, 18.095], [2.785, 10.362, 20.626], [2.974, 1.363, 16.682], [1.949, 3.975, 17.928], [4.536, 6.226, 20.901], [3.074, 2.315, 18.36], [1.686, 9.285, 12.064], [2.619, 10.073, 13.616], [8.144, 1.334, 18.693], [7.616, 3.26, 14.655], [9.572, 0.356, 13.066], [7.504, 4.846, 17.172], [0.39, 2.116, 11.933], [10.172, 2.368, 16.997], [6.902, 0.486, 13.974], [10.013, 4.218, 15.806], [7.469, 8.703, 11.89], [7.986, 0.235, 12.08], [1.103, 0.772, 16.399], [4.352, 8.829, 18.404], [0.234, 0.038, 11.301], [6.2, 2.022, 18.266]]}, "notes_on_the_results": {"known_limit": "The melt's height was fixed by an assumed volume for each oxide, mostly near its crystal's, so the added thickness largely repeats that input, and says little about which volumes suit a glass. Also, the blank's own HfO₂ opens about two Si–O–Si bridges a cell, and leaves about four more oxygens on one Si, so a gain in bridges against the blank needn't mean that a layer makes any. "}, "run_times": ["melt and quench of 2 cells with the learned potential PET-MAD, 64 runs (160 atoms): 1,959 to 4,689 s each on 4 vCPUs (AMD EPYC, Intel Xeon).", "r²SCAN relaxation, 128 runs (160 atoms): 95 to 532 s each on 16 vCPUs (AMD EPYC, Intel Xeon).", "HSE06 single point, 4 runs (160 atoms): 400 to 609 s each on 16 vCPUs (AMD EPYC, Intel Xeon)."]}